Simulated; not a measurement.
{"material": "amorphous Y₀.₉Mg₀.₁O₁.₄₅ on 4H-SiC", "family": "amorphous insulators on GaN and silicon carbide", "design": {"channel": "4H-SiC", "host": "Y", "guest": "Mg", "share": 0.1, "nitrogen": 0}, "what": "one periodic stack of amorphous Y₀.₉Mg₀.₁O₁.₄₅ and 4H-SiC(0001), with two interfaces", "formula": "Mg4Y34C120H24O67Si120", "method": "Quenched from the melt with the learned potential PET-MAD, and partly relaxed in r²SCAN with the channel's inner planes held. The barriers use this stack's line-up, HSE06 edges for the channel, and dielectric-dependent PBE0 edges for the vibrating glass. The channel is two mirrored halves, whose backs are capped with hydrogen and face each other across a gap.", "check_against_measurements": {"summary": "Barriers for holes were compared with 18 photoemission values from three groups, mostly of simple oxides on GaN. A change of insulator within one group's values was 0.63 eV off, against 1.03 eV for predicting no change, but among the metal oxides alone it was hardly better than predicting no change. Barriers for electrons failed the same check (1.6 eV off, no better than no change), and oxynitrides, the interface's own dipole and the other properties are unchecked.", "properties": {"barrier for holes": {"bar": "missed, with an error in a change of 0.63 eV, where 0.5 was allowed and predicting no change gives 1.03", "least_change_taken_as_resolved": "0.65 eV"}}, "failed": {"barrier for electrons": "an error in a change of 1.63 eV, against a bar of 0.50 and 1.60 for predicting no change"}}, "known_limit": "Against 12 measured cases on GaN and SiC, ten of this method's conduction edges were within about 0.8 eV, as often high as low. MgO's was about 3 eV too low, and that of an oxide of Al and Ti 1.5 eV too high. So a change in the barrier for electrons between insulators was no better than predicting none.", "caveats": ["By our own rule, a cell is partly crystallised if its cations' strongest Bragg peak is over half a perfect crystal's. Glassy ones have 0.15 to 0.4 of it, and some lie between.", "The hybrid's gaps of these glasses can miss those of real films by about 2 eV either way. Silica's is 9.9 eV against a measured 8.9 (Afanas'ev and Stesmans, 2000), and MgO's barriers on GaN are 2.3 eV for holes and 0.1 for electrons, against a measured 1.2 and 2.8 (Supardan and colleagues, 2019)."], "quench_ps": 13.8, "partly_crystallised": false, "strongest_bragg_peak_of_the_cations": 0.407, "barriers_ev": {"electrons": -0.206, "holes": 2.595}, "r2scan_gap_at_one_k_point_ev": 1.998, "largest_force_left_ev_angstrom": 0.078, "structure_from_learned_potential": {"lattice_angstrom": [[9.228, 5.328, 0.0], [-9.228, 5.328, 0.0], [0.0, 0.0, 45.308]], "sites_fractional": [["Si", 0.9926, 0.4996, 0.6055], ["Si", 0.1668, 0.835, 0.6035], ["Si", 0.0043, 1.0, 0.6051], ["Si", 0.1636, 0.3402, 0.6056], ["Si", 0.333, 0.6694, 0.6054], ["Si", 0.3342, 0.1669, 0.6046], ["Si", 0.4929, 0.4994, 0.6058], ["Si", 0.6716, 0.8389, 0.606], ["Si", 0.5032, 0.0008, 0.6057], ["Si", 0.6622, 0.3379, 0.6065], ["Si", 0.828, 0.6662, 0.605], ["Si", 0.8346, 0.1702, 0.6045], ["C", 0.1641, 0.6654, 0.5915], ["C", 0.3359, 0.0013, 0.5908], ["C", 0.1674, 0.1709, 0.592], ["C", 0.3309, 0.5028, 0.5911], ["C", 0.5021, 0.8347, 0.5917], ["C", 0.4979, 0.3356, 0.5913], ["C", 0.6624, 0.6674, 0.5919], ["C", 0.8371, 0.0032, 0.5914], ["C", 0.6664, 0.1707, 0.5921], ["C", 0.8287, 0.5007, 0.5912], ["C", 0.9976, 0.832, 0.5907], ["C", 0.998, 0.3365, 0.5908], ["Si", 0.1661, 0.6659, 0.5495], ["Si", 0.3342, 0.0004, 0.5492], ["Si", 0.1667, 0.1676, 0.5497], ["Si", 0.333, 0.5005, 0.5494], ["Si", 0.5004, 0.8334, 0.5497], ["Si", 0.4999, 0.3339, 0.5495], ["Si", 0.6655, 0.6667, 0.5498], ["Si", 0.834, 0.0004, 0.5495], ["Si", 0.6664, 0.1677, 0.5498], ["Si", 0.8323, 0.4998, 0.5495], ["Si", 0.9992, 0.8329, 0.5492], ["Si", 0.9998, 0.334, 0.5493], ["C", 0.1667, 0.5, 0.5355], ["C", 0.3333, 0.8333, 0.5355], ["C", 0.1667, 1.0, 0.5355], ["C", 0.3333, 0.3333, 0.5355], ["C", 0.5, 0.6667, 0.5355], ["C", 0.5, 0.1667, 0.5355], ["C", 0.6667, 0.5, 0.5355], ["C", 0.8333, 0.8333, 0.5355], ["C", 0.6667, 1.0, 0.5355], ["C", 0.8333, 0.3333, 0.5355], ["C", 0.0, 0.6667, 0.5355], ["C", 0.0, 0.1667, 0.5355], ["Si", 0.1667, 0.5, 0.4937], ["Si", 0.3333, 0.8333, 0.4937], ["Si", 0.1667, 1.0, 0.4937], ["Si", 0.3333, 0.3333, 0.4937], ["Si", 0.5, 0.6667, 0.4937], ["Si", 0.5, 0.1667, 0.4937], ["Si", 0.6667, 0.5, 0.4937], ["Si", 0.8333, 0.8333, 0.4937], ["Si", 0.6667, 1.0, 0.4937], ["Si", 0.8333, 0.3333, 0.4937], ["Si", 0.0, 0.6667, 0.4937], ["Si", 0.0, 0.1667, 0.4937], ["C", 0.1667, 0.6667, 0.4798], ["C", 0.3333, 0.0, 0.4798], ["C", 0.1667, 0.1667, 0.4798], ["C", 0.3333, 0.5, 0.4798], ["C", 0.5, 0.8333, 0.4798], ["C", 0.5, 0.3333, 0.4798], ["C", 0.6667, 0.6667, 0.4798], ["C", 0.8333, 0.0, 0.4798], ["C", 0.6667, 0.1667, 0.4798], ["C", 0.8333, 0.5, 0.4798], ["C", 0.0, 0.8333, 0.4798], ["C", 0.0, 0.3333, 0.4798], ["Si", 0.1667, 0.6667, 0.4381], ["Si", 0.3333, 0.0, 0.4381], ["Si", 0.1667, 0.1667, 0.4381], ["Si", 0.3333, 0.5, 0.4381], ["Si", 0.5, 0.8333, 0.4381], ["Si", 0.5, 0.3333, 0.4381], ["Si", 0.6667, 0.6667, 0.4381], ["Si", 0.8333, 0.0, 0.4381], ["Si", 0.6667, 0.1667, 0.4381], ["Si", 0.8333, 0.5, 0.4381], ["Si", 0.0, 0.8333, 0.4381], ["Si", 0.0, 0.3333, 0.4381], ["C", 1.0, 0.5, 0.4244], ["C", 0.1667, 0.8333, 0.4244], ["C", 0.0, 0.0, 0.4244], ["C", 0.1667, 0.3333, 0.4244], ["C", 0.3333, 0.6667, 0.4244], ["C", 0.3333, 0.1667, 0.4244], ["C", 0.5, 0.5, 0.4244], ["C", 0.6667, 0.8333, 0.4244], ["C", 0.5, 1.0, 0.4244], ["C", 0.6667, 0.3333, 0.4244], ["C", 0.8333, 0.6667, 0.4244], ["C", 0.8333, 0.1667, 0.4244], ["Si", 1.0, 0.5, 0.3826], ["Si", 0.1667, 0.8333, 0.3826], ["Si", 0.0, 0.0, 0.3826], ["Si", 0.1667, 0.3333, 0.3826], ["Si", 0.3333, 0.6667, 0.3826], ["Si", 0.3333, 0.1667, 0.3826], ["Si", 0.5, 0.5, 0.3826], ["Si", 0.6667, 0.8333, 0.3826], ["Si", 0.5, 1.0, 0.3826], ["Si", 0.6667, 0.3333, 0.3826], ["Si", 0.8333, 0.6667, 0.3826], ["Si", 0.8333, 0.1667, 0.3826], ["C", 0.1667, 0.6667, 0.3686], ["C", 0.3333, 0.0, 0.3686], ["C", 0.1667, 0.1667, 0.3686], ["C", 0.3333, 0.5, 0.3686], ["C", 0.5, 0.8333, 0.3686], ["C", 0.5, 0.3333, 0.3686], ["C", 0.6667, 0.6667, 0.3686], ["C", 0.8333, 0.0, 0.3686], ["C", 0.6667, 0.1667, 0.3686], ["C", 0.8333, 0.5, 0.3686], ["C", 0.0, 0.8333, 0.3686], ["C", 0.0, 0.3333, 0.3686], ["H", 0.1667, 0.6667, 0.345], ["H", 0.3333, 0.0, 0.345], ["H", 0.1667, 0.1667, 0.345], ["H", 0.3333, 0.5, 0.345], ["H", 0.5, 0.8333, 0.345], ["H", 0.5, 0.3333, 0.345], ["H", 0.6667, 0.6667, 0.345], ["H", 0.8333, 0.0, 0.345], ["H", 0.6667, 0.1667, 0.345], ["H", 0.8333, 0.5, 0.345], ["H", 0.0, 0.8333, 0.345], ["H", 0.0, 0.3333, 0.345], ["Si", 0.9986, 0.4958, 0.9994], ["Si", 0.1635, 0.8285, 0.9994], ["Si", 0.9964, 0.0004, 0.999], ["Si", 0.1709, 0.3348, 0.9992], ["Si", 0.3339, 0.6653, 0.9998], ["Si", 0.3243, 0.1553, 0.0003], ["Si", 0.4977, 0.4962, 0.0016], ["Si", 0.6655, 0.8296, 0.0012], ["Si", 0.5007, 0.9971, 0.9986], ["Si", 0.6674, 0.3344, 0.0002], ["Si", 0.8353, 0.6658, 0.0005], ["Si", 0.8316, 0.1654, 0.0005], ["C", 0.1652, 0.6631, 0.0132], ["C", 0.3323, 0.9937, 0.0135], ["C", 0.1637, 0.1656, 0.0135], ["C", 0.3335, 0.4996, 0.0143], ["C", 0.4997, 0.8318, 0.0139], ["C", 0.496, 0.3275, 0.0135], ["C", 0.6665, 0.6631, 0.0142], ["C", 0.8307, 0.9984, 0.014], ["C", 0.6649, 0.1659, 0.0133], ["C", 0.8343, 0.4991, 0.0141], ["C", 0.9999, 0.8343, 0.0135], ["C", 0.0013, 0.3312, 0.0134], ["Si", 0.1663, 0.6661, 0.0552], ["Si", 0.3333, 0.9986, 0.0553], ["Si", 0.1659, 0.1665, 0.0553], ["Si", 0.333, 0.4999, 0.0558], ["Si", 0.4997, 0.8333, 0.0555], ["Si", 0.4992, 0.332, 0.0555], ["Si", 0.6668, 0.6661, 0.0558], ["Si", 0.8331, 0.9999, 0.0556], ["Si", 0.666, 0.1663, 0.0553], ["Si", 0.8338, 0.4999, 0.0556], ["Si", 0.0003, 0.8338, 0.0553], ["Si", 0.0005, 0.3331, 0.0553], ["C", 0.1667, 0.5, 0.0693], ["C", 0.3333, 0.8333, 0.0693], ["C", 0.1667, 1.0, 0.0693], ["C", 0.3333, 0.3333, 0.0693], ["C", 0.5, 0.6667, 0.0693], ["C", 0.5, 0.1667, 0.0693], ["C", 0.6667, 0.5, 0.0693], ["C", 0.8333, 0.8333, 0.0693], ["C", 0.6667, 1.0, 0.0693], ["C", 0.8333, 0.3333, 0.0693], ["C", 0.0, 0.6667, 0.0693], ["C", 0.0, 0.1667, 0.0693], ["Si", 0.1667, 0.5, 0.1111], ["Si", 0.3333, 0.8333, 0.1111], ["Si", 0.1667, 1.0, 0.1111], ["Si", 0.3333, 0.3333, 0.1111], ["Si", 0.5, 0.6667, 0.1111], ["Si", 0.5, 0.1667, 0.1111], ["Si", 0.6667, 0.5, 0.1111], ["Si", 0.8333, 0.8333, 0.1111], ["Si", 0.6667, 1.0, 0.1111], ["Si", 0.8333, 0.3333, 0.1111], ["Si", 0.0, 0.6667, 0.1111], ["Si", 0.0, 0.1667, 0.1111], ["C", 0.1667, 0.6667, 0.1251], ["C", 0.3333, 0.0, 0.1251], ["C", 0.1667, 0.1667, 0.1251], ["C", 0.3333, 0.5, 0.1251], ["C", 0.5, 0.8333, 0.1251], ["C", 0.5, 0.3333, 0.1251], ["C", 0.6667, 0.6667, 0.1251], ["C", 0.8333, 0.0, 0.1251], ["C", 0.6667, 0.1667, 0.1251], ["C", 0.8333, 0.5, 0.1251], ["C", 0.0, 0.8333, 0.1251], ["C", 0.0, 0.3333, 0.1251], ["Si", 0.1667, 0.6667, 0.1667], ["Si", 0.3333, 0.0, 0.1667], ["Si", 0.1667, 0.1667, 0.1667], ["Si", 0.3333, 0.5, 0.1667], ["Si", 0.5, 0.8333, 0.1667], ["Si", 0.5, 0.3333, 0.1667], ["Si", 0.6667, 0.6667, 0.1667], ["Si", 0.8333, 0.0, 0.1667], ["Si", 0.6667, 0.1667, 0.1667], ["Si", 0.8333, 0.5, 0.1667], ["Si", 0.0, 0.8333, 0.1667], ["Si", 0.0, 0.3333, 0.1667], ["C", 1.0, 0.5, 0.1805], ["C", 0.1667, 0.8333, 0.1805], ["C", 0.0, 0.0, 0.1805], ["C", 0.1667, 0.3333, 0.1805], ["C", 0.3333, 0.6667, 0.1805], ["C", 0.3333, 0.1667, 0.1805], ["C", 0.5, 0.5, 0.1805], ["C", 0.6667, 0.8333, 0.1805], ["C", 0.5, 1.0, 0.1805], ["C", 0.6667, 0.3333, 0.1805], ["C", 0.8333, 0.6667, 0.1805], ["C", 0.8333, 0.1667, 0.1805], ["Si", 1.0, 0.5, 0.2223], ["Si", 0.1667, 0.8333, 0.2223], ["Si", 0.0, 0.0, 0.2223], ["Si", 0.1667, 0.3333, 0.2223], ["Si", 0.3333, 0.6667, 0.2223], ["Si", 0.3333, 0.1667, 0.2223], ["Si", 0.5, 0.5, 0.2223], ["Si", 0.6667, 0.8333, 0.2223], ["Si", 0.5, 1.0, 0.2223], ["Si", 0.6667, 0.3333, 0.2223], ["Si", 0.8333, 0.6667, 0.2223], ["Si", 0.8333, 0.1667, 0.2223], ["C", 0.1667, 0.6667, 0.2362], ["C", 0.3333, 0.0, 0.2362], ["C", 0.1667, 0.1667, 0.2362], ["C", 0.3333, 0.5, 0.2362], ["C", 0.5, 0.8333, 0.2362], ["C", 0.5, 0.3333, 0.2362], ["C", 0.6667, 0.6667, 0.2362], ["C", 0.8333, 0.0, 0.2362], ["C", 0.6667, 0.1667, 0.2362], ["C", 0.8333, 0.5, 0.2362], ["C", 0.0, 0.8333, 0.2362], ["C", 0.0, 0.3333, 0.2362], ["H", 0.1667, 0.6667, 0.2598], ["H", 0.3333, 0.0, 0.2598], ["H", 0.1667, 0.1667, 0.2598], ["H", 0.3333, 0.5, 0.2598], ["H", 0.5, 0.8333, 0.2598], ["H", 0.5, 0.3333, 0.2598], ["H", 0.6667, 0.6667, 0.2598], ["H", 0.8333, 0.0, 0.2598], ["H", 0.6667, 0.1667, 0.2598], ["H", 0.8333, 0.5, 0.2598], ["H", 0.0, 0.8333, 0.2598], ["H", 0.0, 0.3333, 0.2598], ["O", 0.6007, 0.5392, 0.8453], ["Y", 0.2658, 0.792, 0.732], ["Y", 0.6608, 0.6565, 0.9358], ["O", 0.3071, 0.1351, 0.9647], ["Y", 0.1478, 0.5452, 0.6733], ["Mg", 0.0627, 0.0202, 0.7905], ["O", 0.988, 0.0024, 0.9631], ["Y", 0.4609, 0.5853, 0.7364], ["O", 0.157, 0.8205, 0.9631], ["O", 0.1677, 0.1763, 0.7623], ["O", 0.0743, 0.4565, 0.8189], ["Y", 0.9921, 0.7885, 0.6715], ["O", 0.8861, 0.1309, 0.9052], ["O", 0.8282, 0.1658, 0.9642], ["O", 0.5321, 0.9664, 0.8996], ["O", 0.8397, 0.1744, 0.6408], ["O", 0.6398, 0.845, 0.7539], ["O", 0.9568, 0.119, 0.8083], ["O", 0.6359, 0.0704, 0.7946], ["O", 0.6566, 0.3491, 0.6431], ["Y", 0.6404, 0.5312, 0.6757], ["O", 0.4916, 0.4917, 0.9649], ["O", 0.8633, 0.2739, 0.7568], ["Y", 0.8057, 0.7397, 0.8651], ["O", 0.9565, 0.9268, 0.7048], ["O", 0.6423, 0.2782, 0.7174], ["O", 0.9594, 0.4256, 0.7025], ["Y", 0.8433, 0.4918, 0.9292], ["O", 0.4271, 0.1455, 0.8527], ["Mg", 0.3345, 0.5191, 0.9364], ["O", 0.3166, 0.6306, 0.7107], ["O", 0.338, 0.6654, 0.9637], ["Mg", 0.1165, 0.0971, 0.7225], ["O", 0.4009, 0.0125, 0.7549], ["O", 0.8383, 0.6663, 0.9641], ["O", 0.9752, 0.491, 0.6417], ["O", 0.4244, 0.4317, 0.9101], ["O", 0.1673, 0.7673, 0.691], ["Y", 0.1135, 0.5731, 0.8621], ["Y", 0.5101, 0.8008, 0.6735], ["Y", 0.8846, 0.0382, 0.6708], ["O", 0.3073, 0.7907, 0.8499], ["O", 0.4682, 0.9365, 0.7031], ["Y", 0.0033, 0.3083, 0.9349], ["O", 0.6248, 0.7115, 0.6991], ["O", 0.809, 0.4826, 0.7934], ["O", 0.1864, 0.3516, 0.9625], ["O", 0.6517, 0.5456, 0.7502], ["O", 0.5067, 0.9883, 0.9623], ["O", 0.2075, 0.2893, 0.8469], ["Y", 0.778, 0.2888, 0.6727], ["O", 0.1703, 0.8425, 0.6391], ["O", 0.015, 0.9914, 0.6414], ["Y", 0.3288, 0.8272, 0.9321], ["O", 0.9846, 0.4512, 0.9017], ["Y", 0.422, 0.0588, 0.8018], ["Y", 0.4937, 0.7836, 0.8709], ["O", 0.85, 0.6824, 0.909], ["Y", 0.1886, 0.3446, 0.8002], ["Y", 0.3422, 0.992, 0.6699], ["O", 0.6892, 0.8563, 0.6423], ["Y", 0.4215, 0.3538, 0.8653], ["Y", 0.2836, 0.2893, 0.6702], ["Y", 0.9572, 0.1256, 0.8592], ["Y", 0.631, 0.0623, 0.7392], ["O", 0.3982, 0.5067, 0.783], ["O", 0.816, 0.6618, 0.6412], ["Y", 0.7956, 0.7727, 0.7349], ["O", 0.476, 0.4875, 0.642], ["O", 0.51, 0.995, 0.642], ["Y", 0.439, 0.242, 0.7375], ["O", 0.8381, 0.6218, 0.7032], ["O", 0.9968, 0.6932, 0.8496], ["O", 0.666, 0.8213, 0.9649], ["O", 0.781, 0.1116, 0.7019], ["O", 0.2213, 0.917, 0.9064], ["O", 0.6334, 0.3365, 0.9039], ["O", 0.0858, 0.227, 0.6974], ["Y", 0.6236, 0.1722, 0.8753], ["O", 0.475, 0.2679, 0.7878], ["Y", 0.6002, 0.492, 0.7963], ["Y", 0.1955, 0.9259, 0.8592], ["Y", 0.7359, 0.9308, 0.7983], ["Y", 0.8434, 0.2977, 0.8042], ["Y", 0.8449, 0.4774, 0.7388], ["O", 0.883, 0.8256, 0.7845], ["Y", 0.0019, 0.7042, 0.799], ["O", 0.3129, 0.6399, 0.9021], ["O", 0.804, 0.2135, 0.8496], ["O", 0.2823, 0.1089, 0.7024], ["Y", 0.0367, 0.8857, 0.931], ["O", 0.67, 0.3485, 0.964], ["O", 0.4378, 0.4087, 0.706], ["Mg", 0.9627, 0.266, 0.7221], ["O", 0.9885, 0.4808, 0.9633], ["O", 0.1624, 0.3581, 0.6417], ["O", 0.3383, 0.162, 0.6408], ["O", 0.1773, 0.9419, 0.809], ["Y", 0.6994, 0.9873, 0.932], ["O", 0.3339, 0.6729, 0.642], ["O", 0.0587, 0.6716, 0.7559], ["Y", 0.472, 0.2939, 0.9395], ["O", 0.6627, 0.7937, 0.9025], ["O", 0.7047, 0.864, 0.8435], ["O", 0.0046, 0.9532, 0.8735]]}, "structure_after_r2scan": {"lattice_angstrom": [[9.228, 5.328, 0.0], [-9.228, 5.328, 0.0], [0.0, 0.0, 45.308]], "sites_fractional": [["Si", 0.9948, 0.5005, 0.6052], ["Si", 0.1682, 0.8357, 0.6034], ["Si", 0.0055, 0.0006, 0.6049], ["Si", 0.1653, 0.3405, 0.6054], ["Si", 0.3345, 0.6699, 0.605], ["Si", 0.3354, 0.1674, 0.6043], ["Si", 0.4949, 0.4999, 0.6054], ["Si", 0.6726, 0.839, 0.6057], ["Si", 0.5043, 0.0012, 0.6053], ["Si", 0.6639, 0.3381, 0.6062], ["Si", 0.83, 0.6669, 0.6047], ["Si", 0.8358, 0.1705, 0.6045], ["C", 0.1658, 0.6665, 0.5914], ["C", 0.3368, 0.0018, 0.5907], ["C", 0.1686, 0.1713, 0.5919], ["C", 0.3325, 0.5032, 0.591], ["C", 0.5031, 0.8351, 0.5915], ["C", 0.4993, 0.3358, 0.5911], ["C", 0.6641, 0.6679, 0.5918], ["C", 0.838, 0.0037, 0.5914], ["C", 0.6677, 0.171, 0.592], ["C", 0.8305, 0.5013, 0.5911], ["C", 0.9991, 0.8327, 0.5906], ["C", 0.9993, 0.3367, 0.5908], ["Si", 0.1663, 0.666, 0.5495], ["Si", 0.3344, 0.0004, 0.5492], ["Si", 0.1669, 0.1677, 0.5497], ["Si", 0.3332, 0.5005, 0.5494], ["Si", 0.5006, 0.8333, 0.5496], ["Si", 0.5001, 0.3339, 0.5495], ["Si", 0.6657, 0.6667, 0.5497], ["Si", 0.8342, 0.0005, 0.5495], ["Si", 0.6667, 0.1677, 0.5498], ["Si", 0.8326, 0.4999, 0.5495], ["Si", 0.9994, 0.8328, 0.5492], ["Si", 1.0, 0.334, 0.5494], ["C", 0.1667, 0.5, 0.5355], ["C", 0.3333, 0.8333, 0.5355], ["C", 0.1667, 1.0, 0.5355], ["C", 0.3333, 0.3333, 0.5355], ["C", 0.5, 0.6667, 0.5355], ["C", 0.5, 0.1667, 0.5355], ["C", 0.6667, 0.5, 0.5355], ["C", 0.8333, 0.8333, 0.5355], ["C", 0.6667, 1.0, 0.5355], ["C", 0.8333, 0.3333, 0.5355], ["C", 0.0, 0.6667, 0.5355], ["C", 0.0, 0.1667, 0.5355], ["Si", 0.1667, 0.5, 0.4937], ["Si", 0.3333, 0.8333, 0.4937], ["Si", 0.1667, 1.0, 0.4937], ["Si", 0.3333, 0.3333, 0.4937], ["Si", 0.5, 0.6667, 0.4937], ["Si", 0.5, 0.1667, 0.4937], ["Si", 0.6667, 0.5, 0.4937], ["Si", 0.8333, 0.8333, 0.4937], ["Si", 0.6667, 1.0, 0.4937], ["Si", 0.8333, 0.3333, 0.4937], ["Si", 0.0, 0.6667, 0.4937], ["Si", 0.0, 0.1667, 0.4937], ["C", 0.1667, 0.6667, 0.4798], ["C", 0.3333, 0.0, 0.4798], ["C", 0.1667, 0.1667, 0.4798], ["C", 0.3333, 0.5, 0.4798], ["C", 0.5, 0.8333, 0.4798], ["C", 0.5, 0.3333, 0.4798], ["C", 0.6667, 0.6667, 0.4798], ["C", 0.8333, 0.0, 0.4798], ["C", 0.6667, 0.1667, 0.4798], ["C", 0.8333, 0.5, 0.4798], ["C", 0.0, 0.8333, 0.4798], ["C", 0.0, 0.3333, 0.4798], ["Si", 0.1667, 0.6667, 0.4381], ["Si", 0.3333, 0.0, 0.4381], ["Si", 0.1667, 0.1667, 0.4381], ["Si", 0.3333, 0.5, 0.4381], ["Si", 0.5, 0.8333, 0.4381], ["Si", 0.5, 0.3333, 0.4381], ["Si", 0.6667, 0.6667, 0.4381], ["Si", 0.8333, 0.0, 0.4381], ["Si", 0.6667, 0.1667, 0.4381], ["Si", 0.8333, 0.5, 0.4381], ["Si", 0.0, 0.8333, 0.4381], ["Si", 0.0, 0.3333, 0.4381], ["C", 1.0, 0.5, 0.4244], ["C", 0.1667, 0.8333, 0.4244], ["C", 0.0, 0.0, 0.4244], ["C", 0.1667, 0.3333, 0.4244], ["C", 0.3333, 0.6667, 0.4244], ["C", 0.3333, 0.1667, 0.4244], ["C", 0.5, 0.5, 0.4244], ["C", 0.6667, 0.8333, 0.4244], ["C", 0.5, 1.0, 0.4244], ["C", 0.6667, 0.3333, 0.4244], ["C", 0.8333, 0.6667, 0.4244], ["C", 0.8333, 0.1667, 0.4244], ["Si", 1.0, 0.5, 0.3826], ["Si", 0.1667, 0.8333, 0.3826], ["Si", 0.0, 0.0, 0.3826], ["Si", 0.1667, 0.3333, 0.3826], ["Si", 0.3333, 0.6667, 0.3826], ["Si", 0.3333, 0.1667, 0.3826], ["Si", 0.5, 0.5, 0.3826], ["Si", 0.6667, 0.8333, 0.3826], ["Si", 0.5, 1.0, 0.3826], ["Si", 0.6667, 0.3333, 0.3826], ["Si", 0.8333, 0.6667, 0.3826], ["Si", 0.8333, 0.1667, 0.3826], ["C", 0.1667, 0.6667, 0.3686], ["C", 0.3333, 0.0, 0.3686], ["C", 0.1667, 0.1667, 0.3686], ["C", 0.3333, 0.5, 0.3686], ["C", 0.5, 0.8333, 0.3686], ["C", 0.5, 0.3333, 0.3686], ["C", 0.6667, 0.6667, 0.3686], ["C", 0.8333, 0.0, 0.3686], ["C", 0.6667, 0.1667, 0.3686], ["C", 0.8333, 0.5, 0.3686], ["C", 0.0, 0.8333, 0.3686], ["C", 0.0, 0.3333, 0.3686], ["H", 0.1667, 0.6667, 0.345], ["H", 0.3333, 0.0, 0.345], ["H", 0.1667, 0.1667, 0.345], ["H", 0.3333, 0.5, 0.345], ["H", 0.5, 0.8333, 0.345], ["H", 0.5, 0.3333, 0.345], ["H", 0.6667, 0.6667, 0.345], ["H", 0.8333, 0.0, 0.345], ["H", 0.6667, 0.1667, 0.345], ["H", 0.8333, 0.5, 0.345], ["H", 0.0, 0.8333, 0.345], ["H", 0.0, 0.3333, 0.345], ["Si", 0.9986, 0.4958, 0.9993], ["Si", 0.1652, 0.8282, 0.0], ["Si", 0.9963, 0.0007, 0.9989], ["Si", 0.1717, 0.3346, 0.9991], ["Si", 0.334, 0.6655, 0.9998], ["Si", 0.324, 0.1544, 0.0], ["Si", 0.4982, 0.497, 0.0016], ["Si", 0.6652, 0.8288, 0.0008], ["Si", 0.5016, 0.997, 0.9986], ["Si", 0.6675, 0.3342, 1.0], ["Si", 0.8357, 0.6657, 0.0003], ["Si", 0.8316, 0.1653, 0.0003], ["C", 0.1652, 0.6623, 0.0134], ["C", 0.3333, 0.9942, 0.0135], ["C", 0.1641, 0.1653, 0.0134], ["C", 0.3338, 0.4998, 0.0142], ["C", 0.5001, 0.8315, 0.0138], ["C", 0.496, 0.3274, 0.0131], ["C", 0.6673, 0.6634, 0.014], ["C", 0.8304, 0.998, 0.0137], ["C", 0.6656, 0.1663, 0.0132], ["C", 0.8342, 0.499, 0.0138], ["C", 0.0005, 0.8343, 0.0132], ["C", 0.0016, 0.331, 0.0131], ["Si", 0.1662, 0.6657, 0.0553], ["Si", 0.3335, 0.9987, 0.0553], ["Si", 0.1658, 0.1665, 0.0552], ["Si", 0.333, 0.4999, 0.0557], ["Si", 0.4999, 0.8332, 0.0554], ["Si", 0.499, 0.3317, 0.0553], ["Si", 0.6669, 0.6662, 0.0557], ["Si", 0.8329, 0.9997, 0.0554], ["Si", 0.6661, 0.1664, 0.0552], ["Si", 0.8337, 0.4999, 0.0555], ["Si", 0.0002, 0.8338, 0.0552], ["Si", 0.0006, 0.3329, 0.0552], ["C", 0.1667, 0.5, 0.0693], ["C", 0.3333, 0.8333, 0.0693], ["C", 0.1667, 1.0, 0.0693], ["C", 0.3333, 0.3333, 0.0693], ["C", 0.5, 0.6667, 0.0693], ["C", 0.5, 0.1667, 0.0693], ["C", 0.6667, 0.5, 0.0693], ["C", 0.8333, 0.8333, 0.0693], ["C", 0.6667, 1.0, 0.0693], ["C", 0.8333, 0.3333, 0.0693], ["C", 0.0, 0.6667, 0.0693], ["C", 0.0, 0.1667, 0.0693], ["Si", 0.1667, 0.5, 0.1111], ["Si", 0.3333, 0.8333, 0.1111], ["Si", 0.1667, 1.0, 0.1111], ["Si", 0.3333, 0.3333, 0.1111], ["Si", 0.5, 0.6667, 0.1111], ["Si", 0.5, 0.1667, 0.1111], ["Si", 0.6667, 0.5, 0.1111], ["Si", 0.8333, 0.8333, 0.1111], ["Si", 0.6667, 1.0, 0.1111], ["Si", 0.8333, 0.3333, 0.1111], ["Si", 0.0, 0.6667, 0.1111], ["Si", 0.0, 0.1667, 0.1111], ["C", 0.1667, 0.6667, 0.1251], ["C", 0.3333, 0.0, 0.1251], ["C", 0.1667, 0.1667, 0.1251], ["C", 0.3333, 0.5, 0.1251], ["C", 0.5, 0.8333, 0.1251], ["C", 0.5, 0.3333, 0.1251], ["C", 0.6667, 0.6667, 0.1251], ["C", 0.8333, 0.0, 0.1251], ["C", 0.6667, 0.1667, 0.1251], ["C", 0.8333, 0.5, 0.1251], ["C", 0.0, 0.8333, 0.1251], ["C", 0.0, 0.3333, 0.1251], ["Si", 0.1667, 0.6667, 0.1667], ["Si", 0.3333, 0.0, 0.1667], ["Si", 0.1667, 0.1667, 0.1667], ["Si", 0.3333, 0.5, 0.1667], ["Si", 0.5, 0.8333, 0.1667], ["Si", 0.5, 0.3333, 0.1667], ["Si", 0.6667, 0.6667, 0.1667], ["Si", 0.8333, 0.0, 0.1667], ["Si", 0.6667, 0.1667, 0.1667], ["Si", 0.8333, 0.5, 0.1667], ["Si", 0.0, 0.8333, 0.1667], ["Si", 0.0, 0.3333, 0.1667], ["C", 1.0, 0.5, 0.1805], ["C", 0.1667, 0.8333, 0.1805], ["C", 0.0, 0.0, 0.1805], ["C", 0.1667, 0.3333, 0.1805], ["C", 0.3333, 0.6667, 0.1805], ["C", 0.3333, 0.1667, 0.1805], ["C", 0.5, 0.5, 0.1805], ["C", 0.6667, 0.8333, 0.1805], ["C", 0.5, 1.0, 0.1805], ["C", 0.6667, 0.3333, 0.1805], ["C", 0.8333, 0.6667, 0.1805], ["C", 0.8333, 0.1667, 0.1805], ["Si", 1.0, 0.5, 0.2223], ["Si", 0.1667, 0.8333, 0.2223], ["Si", 0.0, 0.0, 0.2223], ["Si", 0.1667, 0.3333, 0.2223], ["Si", 0.3333, 0.6667, 0.2223], ["Si", 0.3333, 0.1667, 0.2223], ["Si", 0.5, 0.5, 0.2223], ["Si", 0.6667, 0.8333, 0.2223], ["Si", 0.5, 1.0, 0.2223], ["Si", 0.6667, 0.3333, 0.2223], ["Si", 0.8333, 0.6667, 0.2223], ["Si", 0.8333, 0.1667, 0.2223], ["C", 0.1667, 0.6667, 0.2362], ["C", 0.3333, 0.0, 0.2362], ["C", 0.1667, 0.1667, 0.2362], ["C", 0.3333, 0.5, 0.2362], ["C", 0.5, 0.8333, 0.2362], ["C", 0.5, 0.3333, 0.2362], ["C", 0.6667, 0.6667, 0.2362], ["C", 0.8333, 0.0, 0.2362], ["C", 0.6667, 0.1667, 0.2362], ["C", 0.8333, 0.5, 0.2362], ["C", 0.0, 0.8333, 0.2362], ["C", 0.0, 0.3333, 0.2362], ["H", 0.1667, 0.6667, 0.2598], ["H", 0.3333, 0.0, 0.2598], ["H", 0.1667, 0.1667, 0.2598], ["H", 0.3333, 0.5, 0.2598], ["H", 0.5, 0.8333, 0.2598], ["H", 0.5, 0.3333, 0.2598], ["H", 0.6667, 0.6667, 0.2598], ["H", 0.8333, 0.0, 0.2598], ["H", 0.6667, 0.1667, 0.2598], ["H", 0.8333, 0.5, 0.2598], ["H", 0.0, 0.8333, 0.2598], ["H", 0.0, 0.3333, 0.2598], ["O", 0.6191, 0.533, 0.8454], ["Y", 0.2741, 0.7955, 0.7316], ["Y", 0.6608, 0.6547, 0.9347], ["O", 0.3059, 0.1329, 0.9643], ["Y", 0.152, 0.5462, 0.6728], ["Mg", 0.0708, 0.0233, 0.7906], ["O", 0.9866, 0.0028, 0.9629], ["Y", 0.4697, 0.5902, 0.7359], ["O", 0.1613, 0.8187, 0.9637], ["O", 0.1782, 0.1786, 0.7623], ["O", 0.0814, 0.447, 0.8218], ["Y", 0.9966, 0.7892, 0.6713], ["O", 0.8921, 0.134, 0.9048], ["O", 0.8288, 0.1667, 0.9639], ["O", 0.5358, 0.9647, 0.9], ["O", 0.8413, 0.1746, 0.6409], ["O", 0.6464, 0.8463, 0.7541], ["O", 0.9684, 0.123, 0.8088], ["O", 0.645, 0.0755, 0.7929], ["O", 0.6594, 0.3486, 0.6429], ["Y", 0.6458, 0.5339, 0.6749], ["O", 0.4932, 0.4937, 0.9649], ["O", 0.8754, 0.2802, 0.7569], ["Y", 0.8089, 0.7457, 0.8646], ["O", 0.9632, 0.9286, 0.7048], ["O", 0.6487, 0.2799, 0.7175], ["O", 0.9644, 0.4281, 0.7022], ["Y", 0.8415, 0.4895, 0.929], ["O", 0.4387, 0.143, 0.8524], ["Mg", 0.3381, 0.5214, 0.9371], ["O", 0.3231, 0.6329, 0.7103], ["O", 0.3375, 0.6666, 0.9636], ["Mg", 0.1241, 0.0993, 0.7224], ["O", 0.4075, 0.0166, 0.7546], ["O", 0.8405, 0.6675, 0.9636], ["O", 0.9797, 0.4937, 0.6415], ["O", 0.4387, 0.4452, 0.9102], ["O", 0.1742, 0.7707, 0.691], ["Y", 0.117, 0.578, 0.8631], ["Y", 0.5136, 0.802, 0.673], ["Y", 0.8881, 0.0388, 0.6706], ["O", 0.3094, 0.7913, 0.8496], ["O", 0.4746, 0.9398, 0.7028], ["Y", 0.0051, 0.3099, 0.9355], ["O", 0.6329, 0.7154, 0.6988], ["O", 0.8193, 0.4862, 0.7927], ["O", 0.1884, 0.351, 0.9623], ["O", 0.6591, 0.547, 0.7498], ["O", 0.5089, 0.9895, 0.9622], ["O", 0.2314, 0.2954, 0.8471], ["Y", 0.7818, 0.2905, 0.6725], ["O", 0.1729, 0.8434, 0.639], ["O", 0.017, 0.9924, 0.6411], ["Y", 0.3326, 0.8295, 0.9324], ["O", 0.9789, 0.4458, 0.901], ["Y", 0.4305, 0.0635, 0.8016], ["Y", 0.4918, 0.7799, 0.8709], ["O", 0.8537, 0.6828, 0.9083], ["Y", 0.2029, 0.3468, 0.8009], ["Y", 0.347, 0.9943, 0.6695], ["O", 0.6902, 0.8562, 0.642], ["Y", 0.4452, 0.3556, 0.8667], ["Y", 0.2886, 0.2921, 0.6699], ["Y", 0.9825, 0.1506, 0.8591], ["Y", 0.6368, 0.0668, 0.739], ["O", 0.4067, 0.5079, 0.7822], ["O", 0.82, 0.6641, 0.641], ["Y", 0.8026, 0.7747, 0.7346], ["O", 0.4797, 0.4889, 0.6418], ["O", 0.512, 0.9952, 0.6416], ["Y", 0.4464, 0.2478, 0.7375], ["O", 0.8432, 0.6227, 0.7029], ["O", 0.0033, 0.6976, 0.849], ["O", 0.6652, 0.8185, 0.9643], ["O", 0.7873, 0.1146, 0.702], ["O", 0.2136, 0.9083, 0.9062], ["O", 0.6267, 0.3329, 0.9029], ["O", 0.0916, 0.2286, 0.6974], ["Y", 0.6324, 0.1697, 0.8759], ["O", 0.486, 0.2734, 0.7876], ["Y", 0.6103, 0.4969, 0.7962], ["Y", 0.1987, 0.9286, 0.8587], ["Y", 0.7416, 0.9342, 0.7984], ["Y", 0.8527, 0.3005, 0.8039], ["Y", 0.8519, 0.4799, 0.7389], ["O", 0.8913, 0.8301, 0.7839], ["Y", 0.0093, 0.7106, 0.7987], ["O", 0.3102, 0.6373, 0.9021], ["O", 0.8038, 0.2018, 0.8482], ["O", 0.2914, 0.1142, 0.7022], ["Y", 0.0359, 0.8759, 0.9341], ["O", 0.6697, 0.3486, 0.9635], ["O", 0.4444, 0.4133, 0.7058], ["Mg", 0.9692, 0.2692, 0.7217], ["O", 0.9882, 0.4816, 0.963], ["O", 0.1647, 0.3576, 0.6415], ["O", 0.3398, 0.1625, 0.6406], ["O", 0.1864, 0.9457, 0.8086], ["Y", 0.7054, 0.9873, 0.9322], ["O", 0.3369, 0.6747, 0.6417], ["O", 0.0673, 0.6746, 0.7559], ["Y", 0.4715, 0.2959, 0.9402], ["O", 0.6702, 0.7969, 0.9014], ["O", 0.6776, 0.8326, 0.8401], ["O", 0.0066, 0.9617, 0.8679]]}, "definitions": "The barrier for holes is the channel's valence edge less the insulator's, and that for electrons is the insulator's conduction edge less the channel's. By our own rule, the glass's valence edge passes over one filled level for every 20 anions, which in oxides usually puts it 0.2 to 0.7 eV under the highest, and with nitrogen can put it further. Its conduction edge passes over up to as many empty levels that are spread over fewer than ten atoms.", "run_times": ["r²SCAN and HSE06 on the channel's crystal (8 atoms): 8 s on 16 vCPUs (Intel Xeon).", "melt, quench and vibrations of the glass with PET-MAD, 6 runs (98 atoms): 1,147 to 1,421 s each on 4 vCPUs (AMD EPYC, Intel Xeon).", "r²SCAN relaxation of the glass in the DFT code, 6 runs (98 atoms): 162 to 300 s each on 16 vCPUs (AMD EPYC, Intel Xeon).", "levels of the glass in the DFT code, once with HSE06 and twice with dielectric-dependent PBE0, 6 runs (98 atoms): 188 to 278 s each on 16 vCPUs (AMD EPYC).", "melt and quench of the insulator on the channel with PET-MAD, 10 runs (273 atoms): 613 to 1,813 s each on 16 vCPUs (AMD EPYC, Intel Xeon).", "r²SCAN relaxation of the stack in the DFT code, 10 runs (369 atoms): 160 to 442 s each on 16 vCPUs (AMD EPYC, Intel Xeon)."]}